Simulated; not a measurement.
{"formula": "SrGa2Se4", "space_group": "Cccm", "property": "refractive index and optical absorption", "method": {"name": "r²SCAN+rVV10 by independent particles, moved to HSE06's gap, without excitons, local fields, phonons or spin–orbit coupling", "program": "dft", "known_error": "In our tests on 54 crystals with direct gaps over 1.2 eV, it missed the refractive index measured below the gap by 3% on average, while Abbe numbers were about a quarter too high, and absorption near the edge was often only half the measured."}, "notes": ["The onsets share the error of HSE06's gap. In our tests on 150 semiconductors to which it gave 1 to 4 eV, HSE06 missed the measured gap by 0.3 eV on average, and was up to about 1 eV too narrow in ionic ones.", "Coordinates of k are in the reciprocal axes of the conventional cell.", "The remaining notes are on the crystal's structure and ground state.", "The gap in r²SCAN+rVV10 is typically 20 to 30% too narrow, by our tests."], "caution": "The crystal's structure or ground state is in some doubt; see the notes after the results.", "values": {"refractive_index_at_long_wavelengths": 2.42, "electronic_permittivity": 5.86, "refractive_index_at_589_nm": 2.56, "refractive_index_at_589_nm_by_polarisation": {"along a": 2.71, "along b": 2.48, "along c": 2.48}, "birefringence_at_long_wavelengths": 0.195, "birefringence_at_589_nm": 0.23, "abbe_number": 14, "onset_of_direct_absorption_at_1_per_μm_eV": 3.68, "onset_above_band_gap_eV": 0.9, "onset_of_direct_absorption_at_10_per_μm_eV": 3.9, "direct_absorption_at_589_nm_per_μm": 0, "efficiency_of_an_ideal_solar_cell_0.5_μm_thick_by_direct_absorption_percent": 0.5}, "structure": {"cell": {"a": 6.261, "b": 10.869, "c": 10.923}, "sites": [["Sr", "4a", 0, 0, 0.25], ["Ga", "8l", 0.0013, 0.2607, 0], ["Se", "8k", 0.25, 0.25, 0.1692], ["Se", "8l", 0.2349, 0.9189, 0]], "relaxed_in": "r²SCAN+rVV10", "starting_structure": "a calculated one from the Materials Project"}, "ground_state": {"method": "r²SCAN+rVV10", "program": "dft", "energy_above_hull_meV_per_atom": 5, "magnetic_order": "none"}, "notes_on_the_results": {"notes": ["Every transition is moved up by 0.60 eV, which makes the least direct gap 2.88 eV, as in HSE06. The band gap in HSE06 is 2.78 eV, and without phonons nothing is absorbed between the two.", "The transition across r²SCAN+rVV10's least direct gap, at the zone-boundary point k = (0, 1, 0), is forbidden or nearly so: its Kane energy 2|p|²/m is under 0.01 eV. The first transition at that point whose mean Kane energy is 1 eV or more lies 1.55 eV higher.", "Direct absorption that is under 1 per μm, but can still matter in a thick piece, begins at the least direct gap of 2.88 eV.", "Some polarisation reaches 1 per μm at 3.67 eV, and at 3.76 eV all of them do, a spread of 0.09 eV. By axis, it is first reached at 3.76 eV along a, 3.67 eV along b and 3.67 eV along c.", "Up to 10 eV, the mean ε₂, smoothed, has peaks of 7.8 at 5.0 eV and 11 at 6.4 eV.", "Sunlight (AM1.5G) offers 3.3 mA/cm² above the band gap of 2.78 eV, of which a film 500 nm thick on a mirror, with no reflection at its front, absorbs 0.2 by direct transitions. With only the radiative loss of a perfect absorber with that gap, a film's efficiency would be 0.5%.", "The remaining notes are on the crystal's structure and ground state.", "The crystal lies 5 meV per atom above another structure of this formula, one from OQMD in space group Fddd."]}, "run_times": {"this_property": ["HSE06 single point with band energies (14 atoms, 32 k-points, bands at 2 k-points): 1.7 min on 16 vCPUs (AMD EPYC).", "r²SCAN+rVV10 single point with independent-particle optics, 2 runs (14 atoms, 48 k-points): 35 s (1 k-point for the optics, 36 empty bands) and 7.6 min (77 empty bands) on 4 vCPUs (AMD EPYC).", "Together these used 60 vCPU-minutes."]}}